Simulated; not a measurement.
{"formula": "Ti2VNi", "space_group": "P4/mmm", "property": "altermagnetism and spin splitting", "method": {"name": "r²SCAN", "program": "dft", "known_error": "Its classing of a given order agreed with a second analysis for all 137 antiferromagnets in our tests, so it is as sure as the calculated order and structure."}, "notes": ["In the calculated order, spins are opposed in all of the V–V pairs at 3.06 Å and in none at 4.32 Å. The real crystal's pattern can be another.", "The remaining notes are on the crystal's structure and ground state.", "A non-collinear magnetic order, of which none was calculated, may be lower.", "r²SCAN can give a metal moments that are too large, or that the real one lacks, and can choose the wrong order."], "structure": {"cell": {"a": 3.058, "c": 6.151}, "sites": [["Ti", "2g", 0, 0, 0.2599], ["V", "1c", 0.5, 0.5, 0], ["Ni", "1d", 0.5, 0.5, 0.5]], "relaxed_in": "r²SCAN", "starting_structure": "a calculated one from the Alexandria database"}, "values": {"is_altermagnet": false, "largest_spin_moment_within_a_sphere_μB": 1.54}, "ground_state": {"method": "r²SCAN", "program": "dft", "energy_above_hull_meV_per_atom": 13, "magnetic_order": "antiferromagnetic"}, "notes_on_the_results": {"notes": ["It isn't an altermagnet, since a translation takes one spin's atoms to the other's, which makes the two spins' bands the same at every k-point. None of the orders that were searched is one."]}}